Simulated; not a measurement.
{"series": "Capture at the (+1/0) level of v_O in Hf₀.₅Zr₀.₅O₂ in hafnia's polar orthorhombic form, with Hf and Zr in alternate (001) planes, alone and with a neighbouring defect", "what_changes": "the neighbour", "about": "These values are gathered from the members' own records, and the series may have further members that aren't given here. A pair of members is compared in the methods that have both. The methods disagree on it if two put it in opposite orders, each by more than any stated margin, and it's otherwise too close to tell if one is within that margin. Signs are counted likewise. A percentage is null where the mean size is within the margin. Agreement between methods doesn't show that they're right.", "quantities": [{"quantity": "the level above the valence band, in eV", "methods_and_checks": ["DFT, in supercells of 120 to 224 sites, with the screened hybrid HSE06, r²SCAN with 1/ε∞ of exact exchange (DD-r²SCAN), the middle-range hybrid HISS and plain r²SCAN. Each has its own band edges and its own curves, along the line between the two charges' minima. A small v is a vacancy. HSE06's levels passed their lab check, missing 55 measured ones, mostly in Si, Ge and GaN, by 0.13 eV on average (10% of the gap), while HISS's and r²SCAN's failed it. HSE06's differences within a host missed by 0.14 eV, nearly their own mean size, its only three in oxides were about 0.4 eV too shallow, and no gate oxide or silicon nitride was checked."], "members": [{"member": "v_O", "note": "It lies on site 4 of O's 4 kinds (2 Hf and 2 Zr at a mean 2.19 Å in the crystal). Its own record has further notes.", "HSE06": 3.83, "DD-r²SCAN": 4.26, "HISS": 4.49, "r²SCAN": 3.07}, {"member": "v_O–v_O", "note": "It lies on site 4 of O's 4 kinds (2 Hf and 2 Zr at a mean 2.19 Å in the crystal) and site 4 of O's 4 kinds (2 Hf and 2 Zr at a mean 2.19 Å in the crystal). Its own record has further notes.", "HSE06": 3.88, "DD-r²SCAN": 4.31, "HISS": 4.55, "r²SCAN": 3.11}, {"member": "v_O–H_i", "note": "It lies on site 1 of O's 4 kinds (1 Hf and 2 Zr at a mean 2.11 Å in the crystal). 0 is never the stable charge.", "HSE06": 5.0, "DD-r²SCAN": 5.37, "HISS": 5.64, "r²SCAN": 4.15}, {"member": "N_O–v_O", "note": "It lies on site 2 of O's 4 kinds (2 Hf and 1 Zr at a mean 2.11 Å in the crystal) and site 3 of O's 4 kinds (2 Hf and 2 Zr at a mean 2.19 Å in the crystal). Its own record has further notes.", "HSE06": 4.06, "DD-r²SCAN": 4.41, "HISS": 4.7, "r²SCAN": 3.25}, {"member": "F_O–v_O", "note": "It lies on site 2 of O's 4 kinds (2 Hf and 1 Zr at a mean 2.11 Å in the crystal) and site 4 of O's 4 kinds (2 Hf and 2 Zr at a mean 2.19 Å in the crystal).", "HSE06": 4.94, "DD-r²SCAN": 5.33, "HISS": 5.67, "r²SCAN": 4.08}, {"member": "Mg_Hf–v_O", "note": "It lies on site 2 of O's 4 kinds (2 Hf and 1 Zr at a mean 2.11 Å in the crystal). +1 is never the stable charge. Its own record has further notes.", "HSE06": 0.73, "DD-r²SCAN": 1.14, "HISS": 1.28, "r²SCAN": 0.04}, {"member": "Sc_Hf–v_O", "note": "It lies on site 2 of O's 4 kinds (2 Hf and 1 Zr at a mean 2.11 Å in the crystal).", "HSE06": 4.09, "DD-r²SCAN": 4.42, "HISS": 4.72, "r²SCAN": 3.25}, {"member": "Ga_Hf–v_O", "note": "It lies on site 2 of O's 4 kinds (2 Hf and 1 Zr at a mean 2.11 Å in the crystal). 0 is never the stable charge. Its own record has further notes.", "HSE06": 4.11, "DD-r²SCAN": 4.47, "HISS": 4.81, "r²SCAN": 3.24}, {"member": "Sr_Hf–v_O", "note": "It lies on site 2 of O's 4 kinds (2 Hf and 1 Zr at a mean 2.11 Å in the crystal). +1 is never the stable charge. Its own record has further notes.", "HSE06": 0.67, "DD-r²SCAN": 1.02, "HISS": 1.09, "r²SCAN": 0.03}, {"member": "Y_Hf–v_O", "note": "It lies on site 2 of O's 4 kinds (2 Hf and 1 Zr at a mean 2.11 Å in the crystal).", "HSE06": 3.89, "DD-r²SCAN": 4.21, "HISS": 4.51, "r²SCAN": 3.06}, {"member": "Y_Zr–v_O", "note": "It lies on site 1 of O's 4 kinds (1 Hf and 2 Zr at a mean 2.11 Å in the crystal).", "HSE06": 3.89, "DD-r²SCAN": 4.21, "HISS": 4.52, "r²SCAN": 3.06}, {"member": "La_Hf–v_O", "note": "It lies on site 2 of O's 4 kinds (2 Hf and 1 Zr at a mean 2.11 Å in the crystal).", "HSE06": 3.92, "DD-r²SCAN": 4.25, "HISS": 4.54, "r²SCAN": 3.13}, {"member": "La_Zr–v_O", "note": "It lies on site 1 of O's 4 kinds (1 Hf and 2 Zr at a mean 2.11 Å in the crystal).", "HSE06": 3.94, "DD-r²SCAN": 4.28, "HISS": 4.56, "r²SCAN": 3.15}, {"member": "Ta_Hf–v_O", "note": "It lies on site 3 of O's 4 kinds (2 Hf and 2 Zr at a mean 2.19 Å in the crystal).", "HSE06": 4.53, "DD-r²SCAN": 4.88, "HISS": 5.14, "r²SCAN": 3.74}, {"member": "W_Hf–v_O", "note": "It lies on site 3 of O's 4 kinds (2 Hf and 2 Zr at a mean 2.19 Å in the crystal).", "HSE06": 3.78, "DD-r²SCAN": 4.07, "HISS": 4.32, "r²SCAN": 3.06}], "agreement": {"margin": 0.03, "all methods": {"on_each_member's_sign": {"agree": 14, "disagree": 0, "too_close_to_tell": 1}, "on_each_pair's_order": {"agree": 85, "disagree": 3, "too_close_to_tell": 17}}, "DD-r²SCAN against HSE06": {"on_each_member's_sign": {"agree": 15, "disagree": 0}, "on_each_pair's_order": {"agree": 91, "disagree": 3, "too_close_to_tell": 11}, "mean_difference": 0.358, "mean_absolute_difference_as_percent_of_the_mean_size": 9.7, "mean_absolute_difference_in_changes_between_members_as_percent_of_their_mean_size": 4.1}, "HISS against HSE06": {"on_each_member's_sign": {"agree": 15, "disagree": 0}, "on_each_pair's_order": {"agree": 92, "disagree": 0, "too_close_to_tell": 13}, "mean_difference": 0.619, "mean_absolute_difference_as_percent_of_the_mean_size": 16.8, "mean_absolute_difference_in_changes_between_members_as_percent_of_their_mean_size": 6.6}, "r²SCAN against HSE06": {"on_each_member's_sign": {"agree": 14, "disagree": 0, "too_close_to_tell": 1}, "on_each_pair's_order": {"agree": 89, "disagree": 0, "too_close_to_tell": 16}, "mean_difference": -0.789, "mean_absolute_difference_as_percent_of_the_mean_size": 21.4, "mean_absolute_difference_in_changes_between_members_as_percent_of_their_mean_size": 6.3}}}, {"quantity": "the mean of the two charges' relaxation energies, in eV", "methods_and_checks": ["DFT, in supercells of 120 to 224 sites, with the screened hybrid HSE06, r²SCAN with 1/ε∞ of exact exchange (DD-r²SCAN), the middle-range hybrid HISS and plain r²SCAN. Each has its own band edges and its own curves, along the line between the two charges' minima. A small v is a vacancy. These missed their lab check: 20 in HSE06, mostly in GaN, were too large by 0.17 eV on average (53% of their mean), as an offset and not a factor, though changes within a host were good to 28%."], "members": [{"member": "v_O", "note": "It lies on site 4 of O's 4 kinds (2 Hf and 2 Zr at a mean 2.19 Å in the crystal). Its own record has further notes.", "HSE06": 0.97, "DD-r²SCAN": 0.99, "HISS": 1.04, "r²SCAN": 0.89}, {"member": "v_O–v_O", "note": "It lies on site 4 of O's 4 kinds (2 Hf and 2 Zr at a mean 2.19 Å in the crystal) and site 4 of O's 4 kinds (2 Hf and 2 Zr at a mean 2.19 Å in the crystal). Its own record has further notes.", "HSE06": 0.78, "DD-r²SCAN": 0.79, "HISS": 0.83, "r²SCAN": 0.73}, {"member": "v_O–H_i", "note": "It lies on site 1 of O's 4 kinds (1 Hf and 2 Zr at a mean 2.11 Å in the crystal). 0 is never the stable charge. HSE06's and r²SCAN's rest on an extended curve.", "HSE06": 0.85, "DD-r²SCAN": 0.9, "HISS": 0.97, "r²SCAN": 0.79}, {"member": "N_O–v_O", "note": "It lies on site 2 of O's 4 kinds (2 Hf and 1 Zr at a mean 2.11 Å in the crystal) and site 3 of O's 4 kinds (2 Hf and 2 Zr at a mean 2.19 Å in the crystal). Its own record has further notes.", "HSE06": 1.11, "DD-r²SCAN": 1.15, "HISS": 1.21, "r²SCAN": 1.03}, {"member": "F_O–v_O", "note": "It lies on site 2 of O's 4 kinds (2 Hf and 1 Zr at a mean 2.11 Å in the crystal) and site 4 of O's 4 kinds (2 Hf and 2 Zr at a mean 2.19 Å in the crystal). r²SCAN's rests on an extended curve.", "DD-r²SCAN": 0.76, "HISS": 0.79, "r²SCAN": 0.64}, {"member": "Mg_Hf–v_O", "note": "It lies on site 2 of O's 4 kinds (2 Hf and 1 Zr at a mean 2.11 Å in the crystal). +1 is never the stable charge. Its own record has further notes. HSE06's, DD-r²SCAN's and r²SCAN's rest on an extended curve.", "DD-r²SCAN": 1.4, "HISS": 1.52, "r²SCAN": 0.99}, {"member": "Sc_Hf–v_O", "note": "It lies on site 2 of O's 4 kinds (2 Hf and 1 Zr at a mean 2.11 Å in the crystal).", "DD-r²SCAN": 1.14, "HISS": 1.2, "r²SCAN": 1.02}, {"member": "Ga_Hf–v_O", "note": "It lies on site 2 of O's 4 kinds (2 Hf and 1 Zr at a mean 2.11 Å in the crystal). 0 is never the stable charge. Its own record has further notes.", "DD-r²SCAN": 1.36, "HISS": 1.46, "r²SCAN": 1.22}, {"member": "Sr_Hf–v_O", "note": "It lies on site 2 of O's 4 kinds (2 Hf and 1 Zr at a mean 2.11 Å in the crystal). +1 is never the stable charge. Its own record has further notes. HSE06's, DD-r²SCAN's, HISS's and r²SCAN's rest on an extended curve.", "HSE06": 1.41, "DD-r²SCAN": 1.46, "HISS": 1.62}, {"member": "Y_Hf–v_O", "note": "It lies on site 2 of O's 4 kinds (2 Hf and 1 Zr at a mean 2.11 Å in the crystal).", "HSE06": 1.14, "DD-r²SCAN": 1.18, "HISS": 1.23, "r²SCAN": 1.07}, {"member": "Y_Zr–v_O", "note": "It lies on site 1 of O's 4 kinds (1 Hf and 2 Zr at a mean 2.11 Å in the crystal).", "HSE06": 1.17, "DD-r²SCAN": 1.21, "HISS": 1.26}, {"member": "La_Hf–v_O", "note": "It lies on site 2 of O's 4 kinds (2 Hf and 1 Zr at a mean 2.11 Å in the crystal).", "DD-r²SCAN": 1.11, "HISS": 1.16, "r²SCAN": 1.01}, {"member": "La_Zr–v_O", "note": "It lies on site 1 of O's 4 kinds (1 Hf and 2 Zr at a mean 2.11 Å in the crystal).", "HSE06": 1.11, "DD-r²SCAN": 1.15, "HISS": 1.2, "r²SCAN": 1.05}, {"member": "Ta_Hf–v_O", "note": "It lies on site 3 of O's 4 kinds (2 Hf and 2 Zr at a mean 2.19 Å in the crystal).", "HSE06": 0.76, "DD-r²SCAN": 0.8, "HISS": 0.83, "r²SCAN": 0.68}, {"member": "W_Hf–v_O", "note": "It lies on site 3 of O's 4 kinds (2 Hf and 2 Zr at a mean 2.19 Å in the crystal).", "HSE06": 0.84, "DD-r²SCAN": 0.87, "HISS": 0.89, "r²SCAN": 0.79}]}, {"quantity": "the classical barrier to capturing an electron, in eV, where the level is in the gap and the curves give one under 2.5", "methods_and_checks": ["DFT, in supercells of 120 to 224 sites, with the screened hybrid HSE06, r²SCAN with 1/ε∞ of exact exchange (DD-r²SCAN), the middle-range hybrid HISS and plain r²SCAN. Each has its own band edges and its own curves, along the line between the two charges' minima. A small v is a vacancy. These missed their lab check: half of 16 in HSE06 were 0.12 to 2.3 eV where the measured activation energy is under 0.09, so a high one doesn't show that the real capture is slow."], "members": [{"member": "v_O", "note": "It lies on site 4 of O's 4 kinds (2 Hf and 2 Zr at a mean 2.19 Å in the crystal). Its own record has further notes.", "r²SCAN": 0.09}, {"member": "v_O–v_O", "note": "It lies on site 4 of O's 4 kinds (2 Hf and 2 Zr at a mean 2.19 Å in the crystal) and site 4 of O's 4 kinds (2 Hf and 2 Zr at a mean 2.19 Å in the crystal). Its own record has further notes."}, {"member": "v_O–H_i", "note": "It lies on site 1 of O's 4 kinds (1 Hf and 2 Zr at a mean 2.11 Å in the crystal). 0 is never the stable charge. HSE06's, DD-r²SCAN's and r²SCAN's rest on an extended curve.", "HSE06": 0.01, "DD-r²SCAN": 0.01, "HISS": 0.0, "r²SCAN": 0.05}, {"member": "N_O–v_O", "note": "It lies on site 2 of O's 4 kinds (2 Hf and 1 Zr at a mean 2.11 Å in the crystal) and site 3 of O's 4 kinds (2 Hf and 2 Zr at a mean 2.19 Å in the crystal). Its own record has further notes. HSE06's, DD-r²SCAN's, HISS's and r²SCAN's rest on an extended curve.", "HSE06": 0.06, "HISS": 0.08, "r²SCAN": 0.01}, {"member": "F_O–v_O", "note": "It lies on site 2 of O's 4 kinds (2 Hf and 1 Zr at a mean 2.11 Å in the crystal) and site 4 of O's 4 kinds (2 Hf and 2 Zr at a mean 2.19 Å in the crystal). DD-r²SCAN's, HISS's and r²SCAN's rest on an extended curve.", "HSE06": 0.0, "DD-r²SCAN": 0.04, "HISS": 0.0, "r²SCAN": 0.02}, {"member": "Mg_Hf–v_O", "note": "It lies on site 2 of O's 4 kinds (2 Hf and 1 Zr at a mean 2.11 Å in the crystal). +1 is never the stable charge. Its own record has further notes."}, {"member": "Sc_Hf–v_O", "note": "It lies on site 2 of O's 4 kinds (2 Hf and 1 Zr at a mean 2.11 Å in the crystal). HSE06's and r²SCAN's rest on an extended curve.", "HSE06": 0.06, "HISS": 0.09, "r²SCAN": 0.02}, {"member": "Ga_Hf–v_O", "note": "It lies on site 2 of O's 4 kinds (2 Hf and 1 Zr at a mean 2.11 Å in the crystal). 0 is never the stable charge. Its own record has further notes. HSE06's and r²SCAN's rest on an extended curve.", "HSE06": 0.04, "HISS": 0.07, "r²SCAN": 0.01}, {"member": "Sr_Hf–v_O", "note": "It lies on site 2 of O's 4 kinds (2 Hf and 1 Zr at a mean 2.11 Å in the crystal). +1 is never the stable charge. Its own record has further notes."}, {"member": "Y_Hf–v_O", "note": "It lies on site 2 of O's 4 kinds (2 Hf and 1 Zr at a mean 2.11 Å in the crystal). r²SCAN's rests on an extended curve.", "HSE06": 0.09, "r²SCAN": 0.03}, {"member": "Y_Zr–v_O", "note": "It lies on site 1 of O's 4 kinds (1 Hf and 2 Zr at a mean 2.11 Å in the crystal). HSE06's and r²SCAN's rest on an extended curve.", "HSE06": 0.07, "r²SCAN": 0.02}, {"member": "La_Hf–v_O", "note": "It lies on site 2 of O's 4 kinds (2 Hf and 1 Zr at a mean 2.11 Å in the crystal). DD-r²SCAN's and r²SCAN's rest on an extended curve.", "r²SCAN": 0.03}, {"member": "La_Zr–v_O", "note": "It lies on site 1 of O's 4 kinds (1 Hf and 2 Zr at a mean 2.11 Å in the crystal). HSE06's and r²SCAN's rest on an extended curve.", "HSE06": 0.07, "r²SCAN": 0.02}, {"member": "Ta_Hf–v_O", "note": "It lies on site 3 of O's 4 kinds (2 Hf and 2 Zr at a mean 2.19 Å in the crystal). HSE06's and r²SCAN's rest on an extended curve.", "HSE06": 0.05, "r²SCAN": 0.0}, {"member": "W_Hf–v_O", "note": "It lies on site 3 of O's 4 kinds (2 Hf and 2 Zr at a mean 2.19 Å in the crystal)."}]}, {"quantity": "the classical barrier to capturing a hole, in eV, where the level is in the gap and the curves give one under 2.5", "methods_and_checks": ["DFT, in supercells of 120 to 224 sites, with the screened hybrid HSE06, r²SCAN with 1/ε∞ of exact exchange (DD-r²SCAN), the middle-range hybrid HISS and plain r²SCAN. Each has its own band edges and its own curves, along the line between the two charges' minima. A small v is a vacancy. These missed their lab check: half of 16 in HSE06 were 0.12 to 2.3 eV where the measured activation energy is under 0.09, so a high one doesn't show that the real capture is slow."], "members": [{"member": "v_O", "note": "It lies on site 4 of O's 4 kinds (2 Hf and 2 Zr at a mean 2.19 Å in the crystal). Its own record has further notes."}, {"member": "v_O–v_O", "note": "It lies on site 4 of O's 4 kinds (2 Hf and 2 Zr at a mean 2.19 Å in the crystal) and site 4 of O's 4 kinds (2 Hf and 2 Zr at a mean 2.19 Å in the crystal). Its own record has further notes. HSE06's is over 2.5."}, {"member": "v_O–H_i", "note": "It lies on site 1 of O's 4 kinds (1 Hf and 2 Zr at a mean 2.11 Å in the crystal). 0 is never the stable charge. HSE06's is over 2.5."}, {"member": "N_O–v_O", "note": "It lies on site 2 of O's 4 kinds (2 Hf and 1 Zr at a mean 2.11 Å in the crystal) and site 3 of O's 4 kinds (2 Hf and 2 Zr at a mean 2.19 Å in the crystal). Its own record has further notes."}, {"member": "F_O–v_O", "note": "It lies on site 2 of O's 4 kinds (2 Hf and 1 Zr at a mean 2.11 Å in the crystal) and site 4 of O's 4 kinds (2 Hf and 2 Zr at a mean 2.19 Å in the crystal). HSE06's is over 2.5."}, {"member": "Mg_Hf–v_O", "note": "It lies on site 2 of O's 4 kinds (2 Hf and 1 Zr at a mean 2.11 Å in the crystal). +1 is never the stable charge. Its own record has further notes. HSE06's, DD-r²SCAN's and r²SCAN's rest on an extended curve.", "HSE06": 0.06, "DD-r²SCAN": 0.01, "HISS": 0.01}, {"member": "Sc_Hf–v_O", "note": "It lies on site 2 of O's 4 kinds (2 Hf and 1 Zr at a mean 2.11 Å in the crystal)."}, {"member": "Ga_Hf–v_O", "note": "It lies on site 2 of O's 4 kinds (2 Hf and 1 Zr at a mean 2.11 Å in the crystal). 0 is never the stable charge. Its own record has further notes."}, {"member": "Sr_Hf–v_O", "note": "It lies on site 2 of O's 4 kinds (2 Hf and 1 Zr at a mean 2.11 Å in the crystal). +1 is never the stable charge. Its own record has further notes. HSE06's, DD-r²SCAN's, HISS's and r²SCAN's rest on an extended curve.", "HSE06": 0.07, "DD-r²SCAN": 0.01, "HISS": 0.02}, {"member": "Y_Hf–v_O", "note": "It lies on site 2 of O's 4 kinds (2 Hf and 1 Zr at a mean 2.11 Å in the crystal)."}, {"member": "Y_Zr–v_O", "note": "It lies on site 1 of O's 4 kinds (1 Hf and 2 Zr at a mean 2.11 Å in the crystal)."}, {"member": "La_Hf–v_O", "note": "It lies on site 2 of O's 4 kinds (2 Hf and 1 Zr at a mean 2.11 Å in the crystal)."}, {"member": "La_Zr–v_O", "note": "It lies on site 1 of O's 4 kinds (1 Hf and 2 Zr at a mean 2.11 Å in the crystal)."}, {"member": "Ta_Hf–v_O", "note": "It lies on site 3 of O's 4 kinds (2 Hf and 2 Zr at a mean 2.19 Å in the crystal). HSE06's is over 2.5."}, {"member": "W_Hf–v_O", "note": "It lies on site 3 of O's 4 kinds (2 Hf and 2 Zr at a mean 2.19 Å in the crystal). HSE06's is over 2.5."}]}]}